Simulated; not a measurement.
{"formula": "La2YScO6", "space_group": "P2_1/c", "property": "lattice thermal conductivity", "of": {"temperature_K": 600}, "method": {"name": "the phonons' Boltzmann equation with three-phonon, four-phonon and isotope scattering, and wave-like tunnelling between branches, on forces from r²SCAN", "program": "The DFT code, phono3py 4.13 and FourPhonon 1.3, with our own scripts for the force constants", "known_error": "In our test of r²SCAN near 300 K on 7 crystals with such strongly damped phonons, it was typically a factor of 1.4 from the measured value, and mostly too low."}, "notes": ["Y and Sc are ordered here on sites with like surroundings, over which a real sample may mix them at random. The conductivity is the ordered model's. Scattering by disorder is left out, so the disordered alloy's may be several times lower, above all where it mixes unlike masses.", "The conductivity is a mean over directions, for the perfect lattice as it is at 0 K, whether or not that survives to this temperature.", "The force constants were fitted to the forces in 70 randomly displaced supercells, with Born charges found by perturbation theory with r²SCAN.", "The strongest bonds set the cubic forces' share, which says little of a loosely held atom.", "The carriers' medians are weighted by the heat that each mode carries, and that of the free path needn't be the product of the other two. These medians follow whichever modes still carry the heat, so more scattering can raise them.", "Branches are counted from the lowest at each wavevector.", "The phonons' mesh has 315 wavevectors, and a listed mode's share of the heat is that of all its equivalent wavevectors together. The modes nearest Γ also stand for the longer waves that the mesh misses, so their shares, and those of the lowest frequencies, depend on the mesh. The four-phonon rates are sampled at random, so the lifetime and share of a mode that is scattered mostly that way can be far off.", "Tunnelling between branches is in the conductivity, and is left out of the shares of the heat and of the medians.", "Wavevectors q are in the reciprocal axes of the conventional cell.", "The remaining notes are on the crystal's structure and ground state.", "The gap in r²SCAN is typically 20 to 30% too narrow, by our tests."], "caution": "Some of these results are doubtful; see the notes after them.", "structure": {"cell": {"a": 5.776, "b": 5.957, "c": 10.094, "beta": 124.6}, "sites": [["La", "4e", 0.264, 0.0488, 0.7496], ["Y", "2a", 0, 0, 0], ["Sc", "2d", 0.5, 0, 0.5], ["O", "4e", 0.1428, 0.0466, 0.2583], ["O", "4e", 0.266, 0.6915, 0.06], ["O", "4e", 0.374, 0.2056, 0.0631]], "relaxed_in": "r²SCAN", "starting_structure": "a calculated one from the Alexandria database"}, "values": {"conductivity_W_per_m_K": 1.5, "conductivity_by_axis_W_per_m_K": {"a": 1.6, "b": 1.5, "c": 1.6}, "isotopically_pure_conductivity_W_per_m_K": 1.5, "conductivity_in_100_nm_grains_W_per_m_K": 1.4, "conductivity_by_axis_within_one_100_nm_grain_W_per_m_K": {"a": 1.4, "b": 1.3, "c": 1.4}, "frequency_below_which_heat_is_carried_in_100_nm_grains_cm-1": {"50%": 55, "90%": 252}, "percent_of_heat_by_the_lowest_three_branches_in_100_nm_grains": 68, "lattice_thermal_diffusivity_mm2_per_s": 0.56, "isochoric_heat_capacity_MJ_per_m3_K": 2.75, "heat_carriers": {"median_free_path_nm": 15, "median_speed_km_per_s": 3.0, "median_lifetime_ps": 4.2, "percent_of_heat_capacity_that_carries_half_the_heat": 0.31}, "frequency_below_which_heat_is_carried_cm-1": {"50%": 50, "90%": 225}, "percent_of_heat_by_frequency_cm-1": {"0 to 50": 48, "50 to 100": 29, "100 to 150": 7, "150 to 200": 4, "200 to 250": 4, "250 to 300": 2, "300 to 350": 2, "over 350": 4}, "percent_of_heat_by_branch": {"1": 23, "2": 27, "3": 24, "4": 1, "5": 1, "6": 1, "7 to 60": 24}, "modes_that_carry_the_most_heat": [{"branch": 3, "at": "q = (0, 1/7, 0)", "equivalent_wavevectors": 2, "frequency_cm-1": 51, "speed_km_per_s": 5.8, "lifetime_ps": 7.1, "percent_of_heat": 4.8}, {"branch": 3, "at": "q = (1/9, 0, −1/5)", "equivalent_wavevectors": 2, "frequency_cm-1": 48, "speed_km_per_s": 6.2, "lifetime_ps": 6.9, "percent_of_heat": 4.3}, {"branch": 1, "at": "q = (0, 0, 1/5)", "equivalent_wavevectors": 2, "frequency_cm-1": 28, "speed_km_per_s": 3.4, "lifetime_ps": 18, "percent_of_heat": 3.8}, {"branch": 3, "at": "q = (1/9, 0, 0)", "equivalent_wavevectors": 2, "frequency_cm-1": 49, "speed_km_per_s": 6.0, "lifetime_ps": 5.8, "percent_of_heat": 3.5}, {"branch": 2, "at": "q = (0, 1/7, 0)", "equivalent_wavevectors": 2, "frequency_cm-1": 30, "speed_km_per_s": 3.7, "lifetime_ps": 12, "percent_of_heat": 3.2}, {"branch": 3, "at": "q = (0, 1/7, 1/5)", "equivalent_wavevectors": 4, "frequency_cm-1": 71, "speed_km_per_s": 5.4, "lifetime_ps": 3.4, "percent_of_heat": 3.1}, {"branch": 1, "at": "q = (1/9, 0, −1/5)", "equivalent_wavevectors": 2, "frequency_cm-1": 25, "speed_km_per_s": 3.3, "lifetime_ps": 15, "percent_of_heat": 2.7}, {"branch": 2, "at": "q = (0, 0, 1/5)", "equivalent_wavevectors": 2, "frequency_cm-1": 30, "speed_km_per_s": 3.6, "lifetime_ps": 12, "percent_of_heat": 2.7}], "heat_capacity_weighted_anharmonic_linewidth_percent_of_frequency": 8.0, "cubic_forces_at_classical_thermal_displacements_percent_of_harmonic": 20, "four_phonon_percent_of_heat_carrying_phonons_scattering": 25, "tunnelling_percent_of_conductivity": 39}, "ground_state": {"method": "r²SCAN", "program": "dft", "energy_above_hull_meV_per_atom": 21, "magnetic_order": "none"}, "notes_on_the_results": {"notes": ["The conductivity would be 26% higher without four-phonon scattering, and unchanged in the relaxation-time approximation.", "Our own correction for the longest sound waves, which phono3py's mesh samples poorly, gives 13% of the conductivity.", "The grains' walls are taken to scatter every phonon. The conductivity in grains includes 0.61 W/(m K) of tunnelling, which was calculated again with the walls' scattering added to the modes' widths. The values by axis within one grain include tunnelling.", "Tunnelling isn't calculated again for the mean values without four-phonon scattering and with one isotope of each element, but is held at 0.60 W/(m K).", "By the fitted force constants, the lowest optical mode at Γ is 87 cm⁻¹, with 69% of its kinetic energy on La, 17% on Y and 14% on O; and the lowest mode of the waves that double the cell, at q = (1/2, 1/2, 1/2), is 54 cm⁻¹, with 66% of its kinetic energy on La, 20% on O and 11% on Y. A mode can be low because its atoms are heavy, so these shares needn't show which atom is held most loosely.", "At 600 K its phonons are strongly damped. Heat then also shifts their frequencies, which is left out, and can change the value by a third or more.", "A separate calculation of its harmonic spectrum, by frozen waves, found no imaginary mode at its own wavevectors."]}, "run_times": {"this_property": ["Drawing of randomly displaced supercells: 1 s on 4 vCPUs (AMD EPYC).", "r²SCAN single point, 64 runs: from 9 s (60 atoms, 6 k-points) to 35 s (100 atoms, 2×2×2 k-mesh) on 16 vCPUs (AMD EPYC), summing to 17 min.", "r²SCAN single point, 10 runs: from 22 s to 25 s (both of those: 60 atoms, 4 k-points) on 4 vCPUs (AMD EPYC), summing to 4.0 min.", "r²SCAN DFPT permittivity and Born charges with their ground state (20 atoms, 36 k-points, further k-points of its own for the field's response): 17 s on 16 vCPUs (AMD EPYC).", "phono3py and FourPhonon, phonon Boltzmann transport with three-phonon scattering and randomly sampled four-phonon processes, after a fit of force constants to given forces (20 atoms, 315 three-phonon q-points): 5.7 min on 16 vCPUs (AMD EPYC).", "Together these used 6.4 vCPU-hours."]}}